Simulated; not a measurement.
{"material": "amorphous SiO₂/largely crystalline HfO₂ with an oxide layer of 75% Nb and 25% Ga", "family": "dipole layers between amorphous silica and largely crystalline hafnia", "design": {"dopant": "Ga", "codopant": "Nb", "share": 75}, "added_cations_1e14_per_cm2": {"Ga": 1.81, "Nb": 5.44}, "method": "Learned potentials made this structure. NEP89 quenched the two films, and PET-MAD relaxed them, and then, with every mass set to 25 u, melted the middle of the stack at 5000 K, held it at 3200 K for 4.5 ps, cooled it to 1400 K in 9 ps and then to 100 K, and relaxed it. r²SCAN at 500 eV (PAW, Γ point, dipole correction) then relaxed it for up to 12 steps, towards 0.12 eV/Å. Atoms tagged 0 stayed where the potentials put them, and those tagged 2 moved as one body. The undoped stacks' and crystalline oxides' values were calculated beforehand in the DFT code, with the same PAW files. A threshold shift is the vacuum step of a blank, which is the same stack with a layer of HfO₂, less this stack's.", "check_against_measurements": "This method missed its check: for six elements, differences between mean shifts were 0.32 V off, where 0.25 was allowed and predicting no change gives 0.44. That supports a large change's direction, and not its size. The other quantities are unchecked. No measured shift was compared for Ga. No measured shift was compared for Nb.", "limits": "There is no silicon channel, gate metal or fixed charge, and the layer was put at the interface by hand. The potentials have no explicit long-range electrostatics. PET-MAD's energies favour large dipoles more than r²SCAN's do, so it probably exaggerates differences between layers. The slab's free faces can set its gap. The melt's height is fixed by an assumed volume for each oxide, which the added thickness mostly repeats.", "note": "This is one small glass. Its step scatters from glass to glass by 0.6 to 1.2 V, depending on the layer, so only the mean of many is a prediction. A state's shares are as the DFT code divides it among the atoms, and another division would give other shares.", "zero_of_the_shifts": "The blank only adds HfO₂ to HfO₂, which should shift nothing, yet its vacuum step lies 0.26 ± 0.05 V from that of the stack with no layer, for an unknown cause. So the zero of these shifts is unsure by about that much, and those from the blank were mostly more negative than the measured ones. This layer's mean shift is negative from the blank and positive from the stack with no layer, so the calculation doesn't show which way it moves a threshold.", "threshold_shift_of_all_cells_V": {"mean": -0.053, "standard_error": 0.064, "cells": 125, "mean_from_the_stack_with_no_layer": 0.201}, "left_out_of_the_mean_because": "the gap was under 0.2 eV", "r2SCAN": {"vacuum_step_hafnia_less_silica_eV": -3.328, "slab_gap_eV": 0.047, "highest_filled_state_shares": {"Si": 0.07, "O": 0.93, "Hf": 0.0, "Ga": 0.0, "Nb": 0.0}, "lowest_empty_state_shares": {"Si": 0.0, "O": 0.31, "Hf": 0.05, "Ga": 0.0, "Nb": 0.64}, "threshold_shift_V": 1.8, "largest_force_left_eV_per_angstrom": 0.09, "dopants": {"Ga": {"effective_coordination_number": 3.6, "oxygen_bond_angstrom": 1.831, "share_of_its_oxygens_on_Si": 0.5, "share_of_its_oxygens_on_Hf": 0.25}, "Nb": {"effective_coordination_number": 4.82, "oxygen_bond_angstrom": 1.945, "share_of_its_oxygens_on_Si": 0.22, "share_of_its_oxygens_on_Hf": 0.56}}, "Si_O_Si_bridges": 43, "oxygens_on_one_Si": 10, "O_O_bonds": 0}, "structure_from_the_learned_potentials": {"cell_angstrom": [10.5, 10.5, 30.0], "elements": "Si O O O O O O O O O Si O Si O O Si Si Si O O O O Si O O O O O Si O O Si O O O Si Si O O O O O O O O Si O Si O O Si Si Si O Si Si Si Si O O Si O O Si O O O Si O O Si O O O Hf Hf Hf O O Hf Hf O O O O Hf O O O Hf O O Hf O O O Hf O O Hf Hf Hf O Hf O O O O Hf O Hf O O O Hf Hf O O O O Hf O Hf O Hf O O O O Hf O O O O O O O Hf O O O O Hf Hf Ga O O O O O Nb Nb O O Nb O Nb O O O O O Nb O O O O Nb O Ga", "tags": "10111111100010110000100100100100111111000100100010111111100011001100011121121111111122221112121212122121122122222111212221212212122211211121122211111111111111111111111111", "positions_angstrom": [[6.69, 4.477, 12.017], [1.604, 3.578, 8.891], [8.793, 1.492, 10.269], [10.155, 3.75, 10.431], [7.942, 5.488, 12.178], [8.061, 9.589, 9.962], [7.384, 0.327, 12.162], [5.807, 4.755, 10.684], [5.524, 9.478, 10.815], [5.848, 6.997, 9.254], [1.526, 3.075, 7.358], [8.261, 9.441, 5.627], [8.19, 1.691, 11.791], [1.726, 1.472, 7.293], [9.829, 7.183, 12.249], [0.591, 8.168, 12.057], [8.939, 3.014, 6.273], [4.393, 4.19, 7.3], [9.164, 0.213, 7.75], [5.529, 4.785, 6.242], [4.045, 1.092, 10.987], [5.599, 0.946, 6.456], [9.341, 0.075, 6.132], [0.558, 9.436, 13.076], [7.541, 5.536, 7.811], [2.897, 3.779, 6.694], [3.918, 2.602, 13.337], [0.413, 10.182, 5.87], [8.28, 0.438, 9.07], [1.954, 7.382, 12.427], [4.138, 5.215, 8.533], [7.196, 8.347, 6.259], [0.101, 5.82, 8.534], [7.395, 8.132, 12.038], [0.865, 0.673, 9.881], [1.616, 10.12, 14.097], [1.409, 9.688, 9.701], [5.909, 4.794, 13.414], [1.435, 9.415, 8.11], [3.192, 10.084, 6.222], [8.231, 4.339, 5.57], [9.644, 4.088, 14.667], [5.116, 2.912, 7.996], [6.744, 0.899, 8.785], [8.383, 6.788, 9.999], [7.1, 5.345, 6.252], [7.702, 2.66, 7.297], [7.386, 6.855, 8.755], [2.889, 9.417, 10.321], [7.171, 6.848, 5.571], [0.601, 4.813, 9.606], [4.898, 5.827, 9.838], [3.182, 1.508, 12.333], [7.206, 2.953, 11.936], [4.28, 10.195, 10.093], [8.39, 6.918, 11.595], [7.069, 9.507, 11.252], [1.708, 10.411, 6.854], [7.702, 8.119, 7.788], [9.097, 1.572, 5.481], [3.264, 3.915, 14.046], [1.582, 5.38, 10.778], [4.488, 10.1, 8.451], [6.295, 1.896, 7.594], [0.485, 8.651, 10.523], [2.901, 0.179, 13.28], [5.653, 8.899, 6.277], [4.717, 10.113, 6.842], [10.487, 3.394, 6.784], [1.809, 2.267, 11.978], [2.612, 6.063, 11.768], [3.908, 6.491, 10.909], [4.633, 5.939, 24.518], [3.88, 7.76, 18.851], [5.058, 5.969, 19.03], [6.072, 9.442, 22.992], [10.307, 2.541, 19.016], [3.572, 2.558, 20.269], [10.472, 7.15, 14.851], [7.701, 0.789, 20.425], [2.464, 7.651, 20.39], [7.331, 9.352, 16.59], [6.428, 7.772, 18.867], [6.314, 5.997, 20.759], [2.192, 5.941, 24.467], [0.822, 2.441, 22.986], [9.884, 9.441, 24.518], [4.957, 0.692, 22.701], [3.62, 4.52, 18.458], [4.671, 2.582, 18.482], [8.951, 7.748, 18.822], [10.206, 7.691, 22.704], [5.005, 9.409, 19.367], [4.958, 7.69, 22.705], [0.408, 2.9, 16.901], [10.208, 4.192, 22.702], [7.601, 7.425, 17.106], [2.192, 2.441, 24.46], [8.809, 5.939, 20.597], [8.738, 4.19, 24.095], [6.075, 2.441, 22.997], [7.588, 4.097, 20.356], [9.884, 5.94, 24.518], [7.707, 7.702, 20.467], [3.554, 9.452, 20.765], [4.958, 4.19, 22.704], [2.233, 0.689, 22.505], [1.092, 4.299, 18.793], [0.823, 5.942, 22.992], [2.192, 9.445, 24.465], [3.486, 4.188, 24.093], [7.443, 2.444, 24.474], [7.486, 4.186, 22.511], [5.867, 6.236, 17.036], [2.45, 4.281, 20.358], [10.134, 5.908, 19.086], [7.485, 0.696, 22.511], [1.092, 2.498, 20.741], [7.484, 7.691, 22.51], [4.633, 9.44, 24.516], [3.486, 0.689, 24.09], [8.917, 2.409, 20.566], [6.072, 5.94, 22.994], [6.39, 2.354, 20.832], [3.487, 7.689, 24.094], [7.442, 9.444, 24.465], [8.636, 1.448, 15.662], [2.236, 4.192, 22.506], [1.066, 9.323, 20.757], [8.737, 7.69, 24.094], [9.886, 2.439, 24.515], [10.206, 0.69, 22.7], [4.113, 4.465, 15.372], [8.956, 9.59, 20.385], [4.633, 2.438, 24.519], [6.351, 9.381, 20.931], [9.466, 6.276, 17.041], [2.485, 0.75, 20.352], [7.443, 5.942, 24.467], [7.004, 3.823, 15.881], [9.025, 4.172, 18.835], [2.235, 7.69, 22.51], [0.822, 9.441, 22.99], [8.738, 0.69, 24.095], [9.296, 5.746, 15.203], [10.418, 9.124, 17.169], [7.591, 6.497, 15.211], [1.98, 8.976, 15.276], [1.046, 5.958, 20.786], [0.888, 0.603, 18.99], [6.032, 5.091, 15.312], [7.476, 0.692, 17.068], [5.972, 1.725, 17.021], [8.862, 1.054, 18.397], [0.961, 7.688, 16.263], [1.783, 6.012, 16.66], [2.026, 3.92, 16.799], [3.955, 0.568, 18.86], [6.594, 0.17, 18.844], [1.035, 7.674, 18.827], [3.137, 2.499, 17.171], [3.035, 5.095, 12.992], [10.419, 9.37, 19.088], [9.381, 1.884, 12.94], [6.094, 4.112, 18.949], [0.848, 0.887, 14.791], [1.852, 3.599, 14.875], [10.012, 2.254, 14.693], [3.626, 5.931, 20.602], [0.746, 2.317, 10.516]]}, "structure_after_r2SCAN": {"cell_angstrom": [10.5, 10.5, 30.0], "elements": "Si O O O O O O O O O Si O Si O O Si Si Si O O O O Si O O O O O Si O O Si O O O Si Si O O O O O O O O Si O Si O O Si Si Si O Si Si Si Si O O Si O O Si O O O Si O O Si O O O Hf Hf Hf O O Hf Hf O O O O Hf O O O Hf O O Hf O O O Hf O O Hf Hf Hf O Hf O O O O Hf O Hf O O O Hf Hf O O O O Hf O Hf O Hf O O O O Hf O O O O O O O Hf O O O O Hf Hf Ga O O O O O Nb Nb O O Nb O Nb O O O O O Nb O O O O Nb O Ga", "tags": "10111111100010110000100100100100111111000100100010111111100011001100011121121111111122221112121212122121122122222111212221212212122211211121122211111111111111111111111111", "positions_angstrom": [[6.705, 4.429, 11.877], [1.604, 3.578, 8.891], [8.814, 1.498, 10.229], [10.169, 3.779, 10.435], [7.909, 5.474, 12.172], [8.064, 9.59, 9.965], [7.398, 0.325, 12.153], [5.9, 4.69, 10.51], [5.519, 9.458, 10.835], [5.848, 6.997, 9.254], [1.526, 3.075, 7.358], [8.261, 9.441, 5.627], [8.234, 1.665, 11.75], [1.726, 1.472, 7.293], [9.828, 7.117, 12.207], [0.584, 8.108, 11.983], [8.939, 3.014, 6.273], [4.393, 4.19, 7.3], [9.164, 0.213, 7.75], [5.529, 4.785, 6.242], [4.056, 1.084, 10.874], [5.599, 0.946, 6.456], [9.341, 0.075, 6.132], [0.532, 9.386, 12.987], [7.541, 5.536, 7.811], [2.897, 3.779, 6.694], [3.944, 2.501, 13.231], [0.413, 10.182, 5.87], [8.28, 0.438, 9.07], [1.962, 7.355, 12.381], [4.138, 5.215, 8.533], [7.196, 8.347, 6.259], [-0.017, 5.764, 8.422], [7.409, 8.134, 12.049], [0.877, 0.653, 9.932], [1.637, 10.067, 13.947], [1.411, 9.674, 9.693], [5.739, 4.748, 13.154], [1.435, 9.415, 8.11], [3.192, 10.084, 6.222], [8.231, 4.339, 5.57], [9.615, 4.058, 14.399], [5.116, 2.912, 7.996], [6.744, 0.899, 8.785], [8.374, 6.784, 9.998], [7.1, 5.345, 6.252], [7.702, 2.66, 7.297], [7.386, 6.855, 8.755], [2.891, 9.376, 10.316], [7.171, 6.848, 5.571], [0.538, 4.841, 9.512], [4.929, 5.802, 9.8], [3.185, 1.446, 12.206], [7.248, 2.924, 11.913], [4.284, 10.15, 10.067], [8.369, 6.905, 11.579], [7.071, 9.504, 11.246], [1.708, 10.411, 6.854], [7.702, 8.119, 7.788], [9.097, 1.572, 5.481], [3.156, 3.784, 13.819], [1.553, 5.517, 10.603], [4.488, 10.1, 8.451], [6.295, 1.896, 7.594], [0.477, 8.6, 10.462], [2.922, 0.09, 13.115], [5.653, 8.899, 6.277], [4.717, 10.113, 6.842], [10.487, 3.394, 6.784], [1.838, 2.27, 11.914], [2.588, 6.052, 11.653], [3.979, 6.418, 10.935], [4.462, 5.828, 24.061], [3.753, 7.66, 18.406], [4.946, 5.897, 18.627], [5.901, 9.331, 22.534], [10.217, 2.392, 18.581], [3.459, 2.486, 19.877], [10.42, 7.131, 14.664], [7.571, 0.653, 19.976], [2.31, 7.568, 19.921], [7.264, 9.267, 16.097], [6.322, 7.685, 18.444], [6.16, 5.91, 20.344], [2.02, 5.83, 24.01], [0.65, 2.33, 22.529], [9.712, 9.33, 24.06], [4.786, 0.581, 22.243], [3.533, 4.442, 18.07], [4.634, 2.48, 18.105], [8.857, 7.694, 18.418], [10.035, 7.58, 22.246], [4.89, 9.302, 18.908], [4.787, 7.579, 22.247], [0.322, 2.786, 16.567], [10.036, 4.081, 22.245], [7.494, 7.366, 16.676], [2.02, 2.331, 24.002], [8.645, 5.83, 20.113], [8.566, 4.079, 23.638], [5.903, 2.33, 22.539], [7.489, 3.98, 19.901], [9.712, 5.83, 24.06], [7.591, 7.625, 20.027], [3.396, 9.349, 20.298], [4.786, 4.079, 22.246], [2.062, 0.578, 22.047], [1.006, 4.191, 18.382], [0.651, 5.831, 22.534], [2.02, 9.334, 24.007], [3.314, 4.078, 23.635], [7.271, 2.333, 24.016], [7.314, 4.076, 22.054], [5.73, 6.201, 16.657], [2.338, 4.196, 19.94], [9.994, 5.794, 18.62], [7.314, 0.586, 22.054], [0.96, 2.401, 20.314], [7.313, 7.58, 22.053], [4.461, 9.329, 24.058], [3.314, 0.578, 23.632], [8.766, 2.281, 20.114], [5.9, 5.829, 22.536], [6.221, 2.227, 20.338], [3.315, 7.578, 23.636], [7.271, 9.334, 24.007], [8.668, 1.435, 15.449], [2.064, 4.082, 22.048], [0.876, 9.174, 20.315], [8.565, 7.58, 23.637], [9.714, 2.329, 24.058], [10.035, 0.58, 22.242], [3.929, 4.354, 15.188], [8.799, 9.463, 20.059], [4.461, 2.328, 24.061], [6.172, 9.278, 20.494], [9.261, 6.13, 16.684], [2.408, 0.678, 19.915], [7.271, 5.831, 24.009], [6.918, 3.778, 15.561], [8.947, 4.029, 18.418], [2.063, 7.58, 22.052], [0.651, 9.33, 22.533], [8.566, 0.58, 23.637], [9.199, 5.727, 14.795], [10.279, 9.076, 16.769], [7.466, 6.421, 14.844], [2.044, 8.924, 15.115], [0.892, 5.877, 20.333], [0.872, 0.503, 18.567], [5.891, 5.013, 15.02], [7.451, 0.573, 16.625], [5.969, 1.654, 16.684], [8.863, 0.753, 18.068], [0.97, 7.652, 16.021], [1.719, 5.898, 16.358], [2.021, 3.879, 16.514], [3.923, 0.505, 18.482], [6.54, -0.021, 18.386], [0.931, 7.606, 18.317], [3.05, 2.382, 16.88], [2.904, 4.986, 12.825], [10.234, 9.348, 18.654], [9.474, 1.822, 12.821], [6.014, 4.056, 18.511], [0.907, 0.822, 14.66], [1.722, 3.439, 14.603], [10.154, 2.273, 14.538], [3.48, 5.86, 20.188], [0.759, 2.347, 10.445]]}, "run_times": ["melt and quench of 2 cells with the learned potential PET-MAD, 64 runs (170 atoms): 2,083 to 6,668 s each on 4 vCPUs (AMD EPYC, Intel Xeon).", "r²SCAN relaxation, 128 runs (170 atoms): 102 to 1,479 s each on 16 vCPUs (AMD EPYC, Intel Xeon).", "HSE06 single point, 4 runs (170 atoms): 487 to 857 s each on 16 vCPUs (AMD EPYC, Intel Xeon)."]}